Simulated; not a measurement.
{"formula": "VOF", "space_group": "Pnma", "property": "electric field gradients and quadrupole couplings", "method": {"name": "r²SCAN+U (U = 1 eV on V)", "program": "dft", "known_error": "In our tests on 74 crystals, none a known magnet or with a U, 83 quadrupole couplings lay typically 10% from the measured ones, but small ones can be far off, and in four salts with nearly degenerate d orbitals Fe's Mössbauer splittings were mostly 1.6 to 3 times too large."}, "notes": ["The gradients are for atoms at rest. Vzz is the tensor's principal value of largest size. A coupling is the size of eQVzz/h, for the isotope's tabulated quadrupole moment Q (Stone, IAEA, INDC(NDS)-0833, 2021).", "The gradients are those of the magnetic state, whose order, uneven filling of the orbitals or slight distortion can give a site a gradient or an asymmetry that the structure's symmetry forbids. Where it makes a site's atoms differ, the largest is given. An NQR line leaves out the hyperfine field of that order, which would split it.", "The remaining notes are on the crystal's structure and ground state.", "In our tests on oxides, the gap in r²SCAN with a U missed measured ones by 0.5 eV on average, and was about as often too wide as too narrow.", "r²SCAN+U can choose the wrong magnetic order, or give one to a crystal that really has none."], "caution": "Some of these results are doubtful; see the notes after them.", "values": {"sites": {"V": {"Vzz_1e21_V_per_m2": -3.98, "asymmetry": 0.77, "Vzz_axis": "along b", "isotope": "51V", "quadrupole_coupling_size_MHz": 5.0, "highest_NQR_line_MHz": 1.01}, "O": {"Vzz_1e21_V_per_m2": 1.44, "asymmetry": 0.86, "isotope": "17O", "quadrupole_coupling_size_MHz": 0.891, "highest_NQR_line_MHz": 0.241}, "F": {"Vzz_1e21_V_per_m2": -8.15, "asymmetry": 0.49}}}, "structure": {"cell": {"a": 9.849, "b": 3.252, "c": 3.712}, "sites": [["V", "4c", 0.101, 0.25, 0.2357], ["O", "4c", 0.0212, 0.25, 0.7433], ["F", "4c", 0.2775, 0.25, 0.5616]], "relaxed_in": "r²SCAN+U (U = 1 eV on V)", "starting_structure": "a calculated one from the Materials Project"}, "ground_state": {"method": "r²SCAN+U", "program": "dft", "energy_above_hull_meV_per_atom": 35, "magnetic_order": "ferromagnetic", "kind_of_order_is_decided_in_this_method": false}, "notes_on_the_results": {"notes": ["By Löwdin's projections, V's d orbitals hold 3.20 electrons, and dxy + dx²−y² − (dxz + dyz)/2 − dz² is −0.27, with z along the axis of Vzz. These counts move charge from anions to cations, so they compare only between sites with like neighbours, and to about 0.03 electron. A positive imbalance makes Vzz more positive, but uneven p orbitals, which aren't counted, often outweigh it.", "Where the asymmetry is near 1, Vzz's sign and axis say little.", "The remaining notes are on the crystal's structure and ground state.", "The crystal lies 35 meV per atom above another structure of this formula, one from our own calculations in space group Pmn2_1.", "The magnetic order is undecided, since the lowest states are too close to rank with confidence.", "The gap depends on the order: in r²SCAN+U and on the same k-points, another state, with opposed spins and no net moment, has a gap that is 0.08 eV wider.", "The electrons with a U may settle in several states, and this is the lowest that a search found in this cell."]}, "run_times": {"this_property": ["r²SCAN+U single point with electric field gradients (12 atoms, 512 k-points, spin-polarised): 22 s on 16 vCPUs (Intel Xeon).", "r²SCAN+U single point (12 atoms, 512 k-points, spin-polarised): 23 s on 16 vCPUs (Intel Xeon).", "Together these used 12 vCPU-minutes."]}}